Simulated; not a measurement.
{"formula": "CaZn2Ge2", "space_group": "I4/mmm", "property": "Seebeck coefficient against doping and temperature", "of": {"carriers": "holes"}, "method": {"name": "Boltzmann equation at a constant relaxation time, on r²SCAN's bands with spin–orbit coupling", "program": "The DFT code and BoltzTraP2 26.3.1", "known_error": "In our tests on six undoped semimetals at 300 K, it had the wrong sign in four, and missed the measured coefficients by 9 to 177 μV/K. In later tests with the DFT code on ScAs and WSi₂, whose bands overlap by over 1 eV, it had the right signs, and missed their small coefficients by up to 7 μV/K. Our only test on a doped crystal whose bands overlap by over 0.1 eV in r²SCAN was Cu₃SbSe₄, which is really a semiconductor, and there it missed measured coefficients by up to 340 μV/K."}, "notes": ["Each mass is that of one parabolic band with as many holes and the same conductivity or Seebeck coefficient. Those are of the holes alone, and count the undoped crystal's own among them.", "The values without an axis are for grains of all orientations side by side.", "While one sign of carrier conducts, the coefficient depends on how the relaxation time changes with energy, and not on its length. The second set of values has scattering in proportion to the density of states, which in doped crystals missed measurements by more, nearly always falling short, and sometimes had the wrong sign. Among undoped semimetals it had the measured sign in CoSi, NbP, NbAs, TaAs and ScAs, but on r²SCAN's bands not in Fe₂VAl.", "Doping only moves the Fermi level in the static crystal's bands, which is crude at 10²¹ per cm³. Phonon drag and polarons are left out, and whether the crystal can be so doped or so heated isn't calculated.", "The remaining notes are on the crystal's structure and ground state.", "A real form can lie above another if it is made at high pressure or temperature. DFT can also misrank two forms, as r²SCAN puts rutile above anatase, and hcp Co above bcc."], "caution": "Some of these results are doubtful; see the notes after them.", "values": {"seebeck_coefficient_microvolt_per_K": null}, "structure": {"cell": {"a": 4.259, "c": 10.576}, "sites": [["Ca", "2a", 0, 0, 0], ["Zn", "4d", 0, 0.5, 0.25], ["Ge", "4e", 0, 0, 0.3827]], "relaxed_in": "r²SCAN", "starting_structure": "a measured one from the Crystallography Open Database"}, "ground_state": {"method": "r²SCAN", "program": "dft", "energy_above_hull_meV_per_atom": 23, "magnetic_order": "none"}, "notes_on_the_results": {"notes": ["The interpolation misses further points by about 13 meV, which is more than our check allows. So the figures are only a guide, and aren't counted as this crystal's values.", "The undoped crystal's own electrons and holes change the coefficient by 10 μV/K or more up to 10²¹ per cm³ at 300 K, up to 10²¹ at 600 K and up to 10²¹ at 900 K, and the second set's often at heavier doping and lower temperature too. Those values, of which some even have their sign reversed, hang on the overlap, and on giving electrons and holes the same relaxation time. r²SCAN can close a real gap.", "The bands have an overlap of 1.05 eV, against an overlap of 1.08 eV without spin–orbit coupling. A narrow gap or an overlap can change much with the method, and these results with it.", "Within 0.3 eV of their top, the valence bands have maxima at a point near k = (0.37, 0, 0.96) (4 valleys), at a point near k = (0.26, 0.07, 1) (8 valleys, 0.20 eV lower) and at a point near k = (0.05, 0.05, 0.79) (8 valleys, 0.27 eV lower). Here k is in the reciprocal axes of the conventional cell. Valleys with a barrier of under 15 meV between them count as one.", "BoltzTraP2 interpolated the bands from 782 k-points that symmetry leaves distinct, and misses further points in and around the overlap by about 13 meV.", "If the real crystal has a gap, even HSE06 may leave it too narrow or closed, since the structure was relaxed without one, which can move the bonds that set it.", "The undoped values hang on the overlap, and the coefficient above all on the assumption that electrons and holes have the same relaxation time. At 900 K the two sets disagree even in its sign, so the bands alone don't settle it.", "The highest power factor is sought among the dopings of 10¹⁷ to 10²¹ per cm³ that give the coefficient the carriers' own sign, and leave the Fermi level within 0.5 eV of the overlap. At 300 K it is still rising at one of those limits. At 300, 600 and 900 K its coefficient is under 100 μV/K in size, so the carriers' own conduction of heat would leave a poor thermoelectric.", "The remaining notes are on the crystal's structure and ground state.", "Another structure of this formula, one from Alexandria in space group P4/nmm, lies 6 meV per atom below the crystal."]}, "run_times": {"this_property": ["r²SCAN+SOC single point with band energies, 4 runs (5 atoms, 512 k-points): from 7 s (bands at 48 k-points) to 26 s (bands at 269 k-points) on 16 vCPUs (AMD EPYC), summing to 82 s.", "BoltzTraP2, band interpolation and Boltzmann transport (5 atoms, 6 bands, 782 irreducible k-points): 22 s on 4 vCPUs (AMD EPYC).", "BoltzTraP2, band interpolation and search for valleys (5 atoms, 6 bands, 782 irreducible k-points): 19 s on 4 vCPUs (AMD EPYC).", "Together these used 25 vCPU-minutes."]}}